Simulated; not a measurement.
{"material": "C2/m CuAl(001) on P4/mmm MnPd(001)", "family": "joints between two conductors", "design": {"substrate": "MnPd", "film": "CuAl", "fit": 1}, "method": "One abrupt interface between two stoichiometric slabs in vacuum, at 0 K, with the film strained to the substrate. Indices are on the axes of each space group's standard setting. Each crystal was relaxed beforehand in r²SCAN+rVV10 in VASP. The learned potential PET-MAD ranked its faces and endings, and with D3 chose the arrangement, and but for magnetic metals and some other magnets set the film's thinning and inner displacements and each slab's far face, which DFT holds as they are. r²SCAN+rVV10 in our DFT code (PAW, 480 eV, dipole correction) relaxed up to 6 Å on each side of the interface, and the same atoms of each slab alone, for up to three pairs of endings. The values are those of the pair with the highest work of separation less the cost of its two cuts, which is the potential's less what the bare slabs gain in DFT.", "check_against_measurements": {"summary": "The works were compared with published values for 30 pairs. The 6 pairs of solid elements, whose values rest on estimated surface energies, were 0.27 J/m² off (root mean square), but the 24 of a metal on a carbide, nitride or boride, mostly measured as liquid drops and then raised by 28% (the median by which the solid metals' calculated surface energies exceed their liquids' measured surface tensions), were 1.3 J/m² too high on average, and their differences hardly beat predicting none (1.15 against 1.26 J/m²). The work functions of 41 faces, nearly all of elements, were 0.31 eV off, and 0.11 eV too low on average. Works between other compounds, and the distance, are unchecked. About a fifth of the library was added after this comparison: most of its magnets, ordered alloys and semimetals, every crystal of over 24 atoms, and those with Pr, Nd or a noble gas.", "properties": {"work of separation": {"bar": "missed, with an error in a change of 1.18 J/m², against a bar of 0.45 and 1.44 for predicting no change", "least_change_taken_as_resolved": "1.45 J/m²"}, "contact potential": {"bar": "missed, with an error in a change of 0.41 eV, against a bar of 0.30 and 0.82 for predicting no change", "least_change_taken_as_resolved": "0.45 eV"}}}, "warnings": ["r²SCAN often makes a magnetic metal's moments too large, as it may MnPd's.", "Nothing tests how far the two crystals would react in time, or whether this interface could be grown. Other faces, endings or oxygen contents can give very different values."], "substrate": {"formula": "MnPd", "space_group": "P4/mmm", "lattice_lengths_A": [2.842, 2.842, 3.6], "face": "(001)", "cells_in_the_ending": 1, "outer_planes_before_relaxing": "Mn₂, Pd₂ at 1.8 Å", "on_the_relaxed_bare_face": "each element's outermost atom lies at a depth of 0.0 Å for Mn and 1.8 Å for Pd", "bare_work_function_eV": 4.4}, "film": {"formula": "CuAl", "space_group": "C2/m", "lattice_lengths_A": [11.932, 4.062, 6.834], "face": "(001)", "cells_in_the_ending": 1, "outer_planes_before_relaxing": "Cu₂, Al₂ at 1.4 Å, Al at 1.7 Å, Cu₂ at 3.0 Å", "on_the_relaxed_bare_face": "each element's outermost atom lies at a depth of 0.0 Å for Cu and 1.1 Å for Al", "note": "The lattice lengths are the unstrained crystal's, and the bare levels the strained film's.", "bare_work_function_eV": 4.48}, "fit": "2 cells of CuAl(001) on 3 of MnPd(001), with [010] along [110], in 48.4 Å² and 108 atoms; the film is strained by +1.0% and −1.1% in the plane and −0.1% along its normal", "values": {"work_of_separation_J_per_m2": 3.49, "shortest_distance_across_A": 2.53, "contact_potential_eV": 0.08}, "standard_errors": {"work_of_separation_J_per_m2": 0.04, "contact_potential_eV": 0.15, "shortest_distance_across_A": 0.02}, "definitions": {"work_of_separation_J_per_m2": "The energy to part the interface into two relaxed slabs, with the film still strained.", "shortest_distance_across_A": "The shortest distance between an atom of the substrate and one of the film.", "contact_potential_eV": "The film's work function less the substrate's, on the bare faces that join.", "standard_errors": "Rough allowances for tied endings, a field in a slab, charge in r²SCAN's bands or a semimetal's gap on the k-mesh. They aren't statistical, and leave out the method's own error."}, "search": ["the learned potential PET-MAD, with D3's dispersion, relaxed 48 placings of 6 pairs of endings, and has a work of separation of 4.84 J/m² for this one", "MnPd ends, before relaxing and in one cell of its face, in Mn₂, Pd₂ at 1.8 Å", "CuAl ends, before relaxing and in one cell of its face, in Cu₂, Al₂ at 1.4 Å, Al at 1.7 Å, Cu₂ at 3.0 Å", "the potential has no spin, and was given V in place of Mn", "in the search, magnetic MnPd kept its bulk's structure throughout"], "other_endings": ["in the same DFT with CuAl ending in Cu₂, CuAl₂ at 1.3 Å, Cu₂ at 2.7 Å, which ranks 0.20 J/m² behind: contact potential +0.39 eV and work of separation 3.42 J/m², with a bare work function of 4.79 eV for CuAl and Cu–Mn nearest across (its joined cell's furthest atom, of Cu, moved 0.12 Å)", "in the same DFT with CuAl ending in CuAl₂, Cu₂ at 1.3 Å, Al₂ at 2.7 Å, which ranks 0.31 J/m² behind: contact potential −0.39 eV and work of separation 3.20 J/m², with a bare work function of 4.01 eV for CuAl and Al–Mn nearest across (its joined cell's furthest atom, of Al, moved 0.19 Å)", "another pair of endings ties with the first, in this ranking or in the potential's alone, so its values could have come first"], "bonding": "shortest distance across 2.53 Å (Cu–Mn, the film's atom first); contacts within 1.17 times their covalent radii and 0.7 Å of both atoms' shortest: Cu–Mn 33.0 per nm² at 2.53–2.67 Å, Al–Mn 8.3 per nm² at 2.78–2.97 Å", "magnetism": ["bulk MnPd is antiferromagnetic, with 4.1 µB on Mn, which came lowest from 6 collinear starts in VASP's r²SCAN before it was relaxed, by 89 meV for each magnetic atom; longer and non-collinear orders weren't tried, and the real crystal's may differ", "in our DFT code's spheres, which differ from VASP's, its magnetic atoms nearest the interface have 4.0 µB on Mn, against 4.3 µB on Mn at the bare face; inside the slab they have 4.1 µB on Mn", "MnPd's cells are counted as magnetic ones, and its slab's moments needn't cancel", "with spins started as in the bulk, the joined cell has 0.0 µB, and its parts 0.0"], "moments_of_the_structures_atoms_bohr_magnetons": [0.0, -0.0, 4.11, -4.11, 0.0, -0.0, 4.11, -4.11, 0.0, 0.0, 4.1, -4.1, 0.0, -0.0, 3.95, -4.0, 0.0, -0.0, 4.11, -4.11, 0.0, -0.0, 4.11, -4.11, 0.0, -0.0, 4.1, -4.1, -0.01, -0.0, 4.05, -3.95, 0.0, -0.0, 4.11, -4.11, 0.0, -0.0, 4.11, -4.11, -0.0, -0.0, 4.1, -4.1, 0.0, 0.01, 4.0, -4.05, 0.0, 0.0, 0.0, 0.0, 0.0, 0.0, -0.0, 0.0, -0.0, -0.0, 0.0, 0.0, 0.0, 0.0, 0.0, -0.0, -0.0, 0.0, 0.0, 0.0, 0.0, 0.01, 0.0, -0.0, -0.0, -0.02, 0.02, 0.03, -0.0, 0.0, -0.0, -0.0, -0.0, -0.0, -0.0, -0.0, 0.0, -0.0, 0.0, 0.0, -0.0, -0.0, -0.0, -0.0, -0.0, 0.0, 0.0, -0.0, -0.0, -0.0, -0.0, -0.01, -0.0, 0.0, 0.0, 0.02, -0.02, -0.03, 0.0, -0.0], "structure": {"cell_A": [[4.019, 0.0, 0.0], [0.0, 12.056, 0.0], [0.0, 0.0, 43.2]], "symbols": "Pd Pd Mn Mn Pd Pd Mn Mn Pd Pd Mn Mn Pd Pd Mn Mn Pd Pd Mn Mn Pd Pd Mn Mn Pd Pd Mn Mn Pd Pd Mn Mn Pd Pd Mn Mn Pd Pd Mn Mn Pd Pd Mn Mn Pd Pd Mn Mn Al Cu Al Cu Cu Al Al Al Cu Cu Al Cu Al Cu Cu Al Al Al Cu Cu Al Cu Al Cu Cu Al Al Al Cu Cu Al Cu Al Cu Cu Al Al Al Cu Cu Al Cu Al Cu Cu Al Al Al Cu Cu Al Cu Al Cu Cu Al Al Al Cu Cu", "substrate_atoms": 48, "positions_from_the_learned_potential_A": [[2.01, 0.0, 6.86], [0.0, 2.01, 6.86], [0.0, 0.0, 8.66], [2.01, 2.01, 8.66], [2.01, 0.0, 10.46], [0.0, 2.01, 10.46], [0.0, 0.0, 12.26], [2.01, 2.01, 12.26], [2.01, 0.0, 14.06], [0.0, 2.01, 14.06], [0.0, 0.0, 15.86], [2.01, 2.01, 15.86], [2.01, 0.0, 17.66], [0.0, 2.01, 17.66], [0.0, 0.0, 19.46], [2.01, 2.01, 19.46], [2.01, 4.02, 6.86], [0.0, 6.03, 6.86], [0.0, 4.02, 8.66], [2.01, 6.03, 8.66], [2.01, 4.02, 10.46], [0.0, 6.03, 10.46], [0.0, 4.02, 12.26], [2.01, 6.03, 12.26], [2.01, 4.02, 14.06], [0.0, 6.03, 14.06], [0.0, 4.02, 15.86], [2.01, 6.03, 15.86], [2.01, 4.02, 17.66], [0.0, 6.03, 17.66], [0.0, 4.02, 19.46], [2.01, 6.03, 19.46], [2.01, 8.04, 6.86], [0.0, 10.05, 6.86], [0.0, 8.04, 8.66], [2.01, 10.05, 8.66], [2.01, 8.04, 10.46], [0.0, 10.05, 10.46], [0.0, 8.04, 12.26], [2.01, 10.05, 12.26], [2.01, 8.04, 14.06], [0.0, 10.05, 14.06], [0.0, 8.04, 15.86], [2.01, 10.05, 15.86], [2.01, 8.04, 17.66], [0.0, 10.05, 17.66], [0.0, 8.04, 19.46], [2.01, 10.05, 19.46], [0.0, 8.26, 36.34], [2.01, 9.66, 36.32], [2.01, 5.02, 36.18], [2.01, 7.43, 35.19], [0.0, 5.88, 35.12], [2.01, 9.77, 33.84], [0.01, 7.73, 33.6], [2.01, 5.75, 33.34], [0.0, 9.64, 32.15], [2.01, 8.02, 32.09], [0.0, 4.35, 30.85], [2.01, 5.79, 30.82], [0.01, 7.23, 30.79], [0.0, 9.57, 29.56], [2.01, 7.96, 29.46], [2.01, 5.82, 28.26], [2.01, 9.85, 28.02], [0.0, 7.83, 27.78], [0.0, 5.7, 26.57], [2.01, 4.09, 26.48], [2.01, 6.44, 25.25], [0.0, 7.89, 25.24], [2.01, 9.33, 25.18], [0.0, 5.69, 23.93], [2.01, 4.07, 23.95], [0.0, 8.0, 22.68], [2.01, 5.84, 22.36], [2.01, 9.93, 22.24], [2.01, 7.9, 21.08], [4.02, 6.13, 21.08], [2.01, 2.23, 36.34], [0.0, 3.64, 36.32], [0.0, 11.05, 36.18], [0.0, 1.41, 35.19], [2.01, 11.91, 35.12], [0.0, 3.74, 33.84], [2.02, 1.71, 33.6], [0.0, 11.77, 33.34], [2.01, 3.61, 32.15], [0.0, 1.99, 32.09], [2.01, 10.38, 30.85], [0.01, 11.82, 30.82], [2.01, 1.2, 30.79], [2.01, 3.55, 29.56], [0.01, 1.93, 29.46], [0.0, 11.85, 28.26], [0.0, 3.82, 28.02], [2.01, 1.81, 27.78], [2.01, 11.73, 26.57], [0.01, 10.12, 26.48], [0.0, 0.42, 25.25], [2.01, 1.86, 25.24], [0.0, 3.3, 25.18], [2.02, 11.72, 23.94], [0.0, 10.1, 23.95], [2.0, 1.97, 22.68], [0.0, 11.87, 22.36], [4.02, 3.9, 22.24], [4.02, 1.87, 21.08], [2.01, 0.1, 21.08]], "relaxed_positions_A": [[2.01, 0.0, 6.86], [0.0, 2.01, 6.86], [0.0, 0.0, 8.66], [2.01, 2.01, 8.66], [2.01, 0.0, 10.46], [0.0, 2.01, 10.46], [0.0, 0.0, 12.26], [2.01, 2.01, 12.26], [2.01, 0.0, 14.06], [0.0, 2.01, 14.06], [-0.0, -0.0, 15.86], [2.01, 2.0, 15.86], [2.01, -0.02, 17.66], [-0.0, 2.01, 17.67], [0.0, -0.06, 19.43], [2.01, 2.05, 19.44], [2.01, 4.02, 6.86], [0.0, 6.03, 6.86], [0.0, 4.02, 8.66], [2.01, 6.03, 8.66], [2.01, 4.02, 10.46], [0.0, 6.03, 10.46], [0.0, 4.02, 12.26], [2.01, 6.03, 12.26], [2.01, 4.02, 14.06], [0.0, 6.03, 14.06], [0.0, 4.01, 15.85], [2.01, 6.03, 15.86], [2.01, 4.01, 17.66], [-0.0, 6.01, 17.66], [-0.0, 4.0, 19.49], [2.01, 5.97, 19.43], [2.01, 8.04, 6.86], [0.0, 10.05, 6.86], [0.0, 8.04, 8.66], [2.01, 10.05, 8.66], [2.01, 8.04, 10.46], [0.0, 10.05, 10.46], [0.0, 8.04, 12.26], [2.01, 10.05, 12.26], [2.01, 8.04, 14.06], [0.0, 10.05, 14.06], [-0.0, 8.03, 15.86], [2.01, 10.04, 15.85], [2.01, 8.04, 17.67], [0.0, 10.04, 17.66], [0.0, 8.08, 19.44], [2.01, 10.03, 19.49], [0.0, 8.27, 36.39], [2.01, 9.68, 36.37], [2.01, 5.04, 36.23], [2.01, 7.45, 35.24], [0.0, 5.9, 35.17], [2.01, 9.79, 33.89], [0.0, 7.75, 33.65], [2.01, 5.76, 33.39], [0.0, 9.66, 32.2], [2.01, 8.04, 32.14], [0.0, 4.37, 30.9], [2.01, 5.81, 30.87], [0.0, 7.25, 30.85], [0.0, 9.59, 29.61], [2.01, 7.97, 29.52], [2.01, 5.84, 28.31], [2.01, 9.86, 28.07], [0.0, 7.85, 27.83], [0.0, 5.72, 26.62], [2.01, 4.11, 26.53], [2.01, 6.45, 25.29], [0.0, 7.9, 25.27], [2.01, 9.35, 25.22], [0.0, 5.72, 23.97], [2.01, 4.05, 23.95], [0.0, 8.01, 22.65], [2.01, 5.87, 22.39], [2.01, 9.93, 22.27], [2.01, 7.88, 21.08], [4.02, 6.11, 21.06], [2.01, 2.25, 36.39], [0.0, 3.65, 36.37], [0.0, 11.07, 36.23], [0.0, 1.42, 35.24], [2.01, 11.93, 35.17], [0.0, 3.76, 33.89], [2.01, 1.73, 33.65], [0.0, 11.79, 33.39], [2.01, 3.63, 32.2], [0.0, 2.01, 32.14], [2.01, 10.4, 30.9], [0.0, 11.83, 30.87], [2.01, 1.22, 30.85], [2.01, 3.56, 29.61], [0.0, 1.95, 29.52], [-0.0, 11.87, 28.31], [0.0, 3.84, 28.07], [2.01, 1.83, 27.83], [2.01, 11.75, 26.62], [0.0, 10.13, 26.53], [0.0, 0.42, 25.29], [2.01, 1.87, 25.27], [0.0, 3.32, 25.22], [2.01, 11.74, 23.97], [0.0, 10.08, 23.95], [2.01, 1.98, 22.65], [0.0, 11.9, 22.39], [4.02, 3.91, 22.27], [4.02, 1.86, 21.08], [2.01, 0.08, 21.06]], "largest_force_eV_per_A": 0.063}, "run_times": ["structure search with the learned potential PET-MAD and D3 (108 atoms): 135 s on 16 vCPUs (Intel Xeon).", "r²SCAN+rVV10 relaxation of a slab in our DFT code, 7 runs (48 to 108 atoms): 37 to 1,301 s each on 16 vCPUs (AMD EPYC, Intel Xeon).", "r²SCAN+rVV10 single point of a slab in our DFT code, 3 runs (108 atoms): 355 to 811 s each on 60 vCPUs (AMD EPYC, Intel Xeon).", "r²SCAN+rVV10 single point of a slab in our DFT code, 4 runs (48 to 60 atoms): 71 to 148 s each on 16 vCPUs (AMD EPYC)."]}